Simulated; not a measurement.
{"molecule": "SnMe2(NH2)", "what": "The cross section and rate for the ionisation of amidodimethyltin by electrons, with its polarisability, in the gas", "formula": "C2H8NSn", "ligands": {"Me": "methyl", "NH2": "amido"}, "about": "Each species is calculated as one molecule in vacuum, in its lowest form found. Molecules are chosen to fill series, and some have never been made.", "series": ["The ions of MMe2(NH2), in the gas", "The ions of Sn(NH2)X2, in the gas", "The ions of SnMe2X, in the gas", "The ions of SnMeₙ(NH2), in the gas", "The ions of SnMe₃₋ₙ(NH2)ₙ, in the gas", "The ions of SnMe2(NH2)ₙ, in the gas"], "method": {"structure": "The lowest form found of the neutral, a doublet, from starts that the learned potential OrbMol-v2 proposed. It was relaxed in ωB97X-D3(BJ), in PySCF.", "cross_section": "The binary-encounter-Bethe (BEB) model of Kim and Rudd (Phys. Rev. A 50, 3954), a formula with no fitted constant, on the binding and kinetic energies of Hartree–Fock orbitals from PySCF 2.15.1. Those are in def2-TZVP. The level with the largest share (95%) of the orbital that ωB97X-D3(BJ)'s ion lacks is moved to ωB97M-V's vertical ionisation energy, as is any that lies above that, and the others keep Hartree–Fock's energies, which are often too deep. The rates depend strongly on those levels, so they're rougher than the peak. It's the total over all the ions that a collision gives, but leaves out excitation followed by autoionisation. Orbitals of like energies are listed together. Atoms beyond Ne have that basis uncontracted, and SBKJC core potentials, after Huo and Kim (Chem. Phys. Lett. 319, 576). Ionisation from those cores is left out.", "on_G₀W₀'s_levels": "The same sum, on ωB97X-D3(BJ)'s orbitals in that basis, with their binding energies from PySCF's G₀W₀ (density-fitted, by analytic continuation), and with no level moved. Each estimates a band of the photoelectron spectrum, without spin–orbit coupling, though beyond about 20 eV a real band often breaks up into satellites. Levels that DFT puts deeper than 40 eV only keep DFT's energies, and are marked so. A level's make-up is Löwdin's, in the free atoms' orbitals. Each spin has levels of its own, which only roughly stand for the ion's multiplets.", "dipole_and_polarisability": "ωB97M-V without its VV10 term, in PySCF, with all electrons in x2c-TZVPPall and diffuse functions. The polarisability is the electronic part alone, from the dipole in small static fields."}, "checks_against_measurements": ["On 13 measured peak cross sections of main-group molecules (etchants, CO2 and halides of Si, Ga, Ge and Sn), BEB on Hartree–Fock's levels is off by a mean of 1.54 Å² (20.6%), and it misses the limits that were set beforehand (20% in values, 50% in their differences, and 85% of those with the right sign). Its mean signed error is -9.8%, and its largest is 3.71 Å². Its differences between related molecules are 38% off, and 10 of the 11 that are clearly not zero have the right sign. On those 13, BEB on G₀W₀'s levels is off by 22.7%, and misses the limits too. On 7 more (alcohols, oxides of nitrogen and C2H2), which are too few to judge, the two are off by 12.5% and 20.6%, or 16.1% and 19.5% with a rough value for SiMe4.", "The rates, and the cross sections away from the peak, aren't checked.", "On 240 measured photoelectron bands up to 20 eV, of 50 small closed-shell molecules with no metal (matched in order), G₀W₀ is off by a mean of 0.24 eV (1.6%) and at most 1.0 eV, which passes the limit of 3% that was set beforehand. On 58 measured first bands of closed shells, many with heavy atoms, G₀W₀ is off by a mean of 0.15 eV (1.3%) and at most 0.5 eV, which passes the limit of 3% that was set beforehand. Radicals' aren't checked.", "On 16 measured polarisabilities (of hydrides, halides, three metallocenes and OsO4), ωB97M-V is off by a mean of 0.31 Å³ (3.6%), which passes the limit of 6% that was set beforehand, as do its trends. It had no case like this one, so this counts as unchecked."], "vertical_ionisation_energy_eV": {"ωB97M-V": 7.11, "PBE0-D3(BJ)": 7.04, "r²SCAN-D4": 7.03, "B2GP-PLYP-D3(BJ)": 7.0, "CCSD(T)": 7.02}, "Hartree–Fock_orbitals_[binding_eV,kinetic_eV,electrons]": [[7.9, 20.3, 1, "moved to the ionisation energy"], [10.1, 34.6, 1], [10.3, 24.4, 1], [10.9, 25.6, 1], [11.3, 36.2, 1], [12.1, 31.7, 1], [12.7, 33.3, 1], [14.8, 25.7, 5], [15.1, 24.6, 3], [16.1, 23.5, 1], [16.8, 21.0, 1], [16.9, 34.4, 2], [25.0, 32.3, 3], [25.4, 31.4, 1], [29.7, 48.0, 2], [305.0, 435.9, 4], [422.3, 602.0, 2]], "BEB_cross_section_Å²": {"8 eV": 0.177, "10 eV": 0.568, "12 eV": 1.23, "15 eV": 2.52, "20 eV": 5.49, "30 eV": 9.43, "50 eV": 12.4, "70 eV": 12.8, "100 eV": 12.2, "200 eV": 9.37, "500 eV": 5.36, "1000 eV": 3.22}, "its_peak": {"eV": 67, "Å²": 12.8}, "BEB_rate_coefficient_for_Maxwellian_electrons_m³_per_s": {"kT = 2 eV": {"value": 7.6e-16, "with_the_methods'_highest_and_lowest_ionisation_energies": [7.6e-16, 8e-16]}, "kT = 3 eV": {"value": 4.3e-15, "with_the_methods'_highest_and_lowest_ionisation_energies": [4.3e-15, 4.4e-15]}, "kT = 5 eV": {"value": 2.2e-14, "with_the_methods'_highest_and_lowest_ionisation_energies": [2.2e-14, 2.2e-14]}, "kT = 10 eV": {"value": 9.9e-14, "with_the_methods'_highest_and_lowest_ionisation_energies": [9.9e-14, 1e-13]}}, "on_G₀W₀'s_levels": {"G₀W₀_levels_[binding_eV,kinetic_eV,electrons,make-up]": [[7.3, 22.7, 1, "42% Sn 5p"], [9.4, 35.7, 1, "80% N 2p"], [9.9, 25.5, 1, "71% C 2p"], [10.1, 36.0, 1, "75% N 2p"], [10.4, 26.4, 1, "73% C 2p"], [11.4, 33.6, 1, "41% N 2p, 29% C 2p"], [11.7, 34.6, 1, "45% N 2p, 24% C 2p"], [14.0, 26.1, 5, "58% C 2p, 37% H 1s"], [14.2, 24.9, 3, "58% C 2p, 35% H 1s"], [15.0, 22.4, 1, "32% N 2p, 30% Sn 5s"], [15.4, 20.8, 1, "36% Sn 5s, 28% N 2p"], [15.8, 35.1, 2, "63% N 2p, 32% H 1s"], [22.1, 32.7, 4, "52% C 2s, 39% H 1s"], [25.7, 48.6, 2, "61% N 2s, 29% H 1s"], [279.1, 435.5, 4, "99% C 1s", "DFT's"], [391.2, 601.5, 2, "100% N 1s", "DFT's"]], "BEB_cross_section_Å²": {"8 eV": 0.114, "10 eV": 0.508, "12 eV": 1.37, "15 eV": 3.0, "20 eV": 6.36, "30 eV": 10.7, "50 eV": 13.8, "70 eV": 14.1, "100 eV": 13.4, "200 eV": 10.2, "500 eV": 5.81, "1000 eV": 3.48}, "its_peak": {"eV": 65, "Å²": 14.1}, "BEB_rate_coefficient_for_Maxwellian_electrons_m³_per_s": {"kT = 2 eV": 7.7e-16, "kT = 3 eV": 4.7e-15, "kT = 5 eV": 2.5e-14, "kT = 10 eV": 1.1e-13}, "agreement": "Its first level, at 7.33 eV, is 3% above ωB97M-V's vertical ionisation energy. Its peak is 10% above that on Hartree–Fock's levels, and its rate at kT = 3 eV is 9% above theirs."}, "in_ωB97M-V": {"dipole_moment_D": 0.64, "mean_polarisability_Å³": 12.5}, "atoms_in_ωB97X-D3(BJ)_Å": "Sn 0.000 0.000 0.000; C 0.185 -0.181 2.139; H -0.520 -0.917 2.528; H 1.197 -0.481 2.413; H -0.036 0.794 2.581; C 1.238 1.616 -0.706; H 0.971 2.515 -0.146; H 1.073 1.795 -1.769; H 2.293 1.390 -0.545; N -1.894 0.723 -0.245; H -2.638 0.150 0.132; H -2.149 0.980 -1.191", "run_times": ["ωB97X-D3(BJ) relaxations of a neutral species, with its vibrations, and its single points in four functionals and with spin–orbit coupling, and its ions at that structure, its Hartree–Fock orbitals and its dipole in small fields, in PySCF (12 atoms): 861 s on 4 vCPUs (AMD EPYC).", "ωB97X-D3(BJ) single points of a neutral and its cation, with the neutral's Hartree–Fock orbitals and G0W0 levels, in PySCF (12 atoms): 82 s on 4 vCPUs (Intel Xeon)."]}